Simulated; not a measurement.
{"formula": "CaMgSe2", "space_group": "Cmcm", "property": "electric field gradients and quadrupole couplings", "method": {"name": "r²SCAN+rVV10", "program": "dft", "known_error": "In our tests on 74 crystals, 83 quadrupole couplings of various elements lay typically 10% from the measured ones, and within 25% four times in five, though small ones can be far off."}, "notes": ["The gradients are for atoms at rest. Vzz is the tensor's principal value of largest size. A coupling is the size of eQVzz/h, for the isotope's tabulated quadrupole moment Q (Stone, IAEA, INDC(NDS)-0833, 2021). A site's number counts its element's sites in the structure's order.", "The remaining notes are on the crystal's structure and ground state.", "The gap in r²SCAN+rVV10 is typically 20 to 30% too narrow, by our tests."], "caution": "Some of these results are doubtful; see the notes after them.", "structure": {"cell": {"a": 4.222, "b": 16.557, "c": 5.758}, "sites": [["Ca", "4c", 0, 0.1847, 0.25], ["Mg", "4c", 0, 0.4188, 0.25], ["Se", "4c", 0, 0.5717, 0.25], ["Se", "4c", 0, 0.8181, 0.25]], "relaxed_in": "r²SCAN+rVV10", "starting_structure": "a calculated one from the Alexandria database"}, "values": {"sites": {"Ca": {"Vzz_1e21_V_per_m2": -0.57, "asymmetry": 0.82, "isotope": "43Ca", "quadrupole_coupling_size_MHz": 0.562, "highest_NQR_line_MHz": 0.112}, "Mg": {"Vzz_1e21_V_per_m2": -1.37, "asymmetry": 0.05, "Vzz_axis": "along b (towards a neighbouring Se)", "isotope": "25Mg", "quadrupole_coupling_size_MHz": 6.57, "highest_NQR_line_MHz": 1.97}, "Se1": {"Vzz_1e21_V_per_m2": -8.46, "asymmetry": 0.5}, "Se2": {"Vzz_1e21_V_per_m2": -8.04, "asymmetry": 0.53}}}, "ground_state": {"method": "r²SCAN+rVV10", "program": "dft", "energy_above_hull_meV_per_atom": 92, "magnetic_order": "none"}, "notes_on_the_results": {"notes": ["Where the asymmetry is near 1, Vzz's sign and axis say little.", "The remaining notes are on the crystal's structure and ground state.", "The crystal's relaxation began in space group Pnma with 16 atoms in the primitive cell, and ended within 0.03 Å of the higher symmetry of space group Cmcm."]}, "run_times": {"this_property": ["r²SCAN+rVV10 single point with electric field gradients (8 atoms, 216 k-points): 14 s on 4 vCPUs (AMD EPYC)."]}}